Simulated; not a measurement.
{"formula": "Tm4RhIn", "space_group": "F-43m", "property": "Raman spectrum", "method": {"name": "harmonic modes at Γ, from force constants by perturbation theory in r²SCAN", "program": "Our DFT code, with our own scripts for the modes and their symmetries", "known_error": "In our tests on 8 metals, half of 23 measured Raman lines were met within 2.1%, but three were 13 to 15% off."}, "notes": ["The lines' areas aren't calculated.", "The k-points can move a metal's low modes far: in our tests a denser mesh raised one by half in one metal, and made a large imaginary one real in another.", "Our tests of these vibrations against measurement had no crystal with a partly filled 4f shell in the core.", "The remaining notes are on the crystal's structure and ground state.", "Tm is calculated as trivalent, with its 4f electrons held in the core, so their moment and levels are left out. Its PAW file is pslibrary's, regenerated with an added f projector that was set by agreement with VASP."], "caution": "Some of these results are doubtful; see the notes after them.", "values": {"lines_allowed_by_symmetry": 21, "strongest_line_cm-1": null, "strongest_line_percent_of_area": null, "strongest_line_efficiency_1e-9_per_cm_per_sr": null, "total_efficiency_1e-9_per_cm_per_sr": null, "lines": [{"frequency_cm-1": 40, "symmetry": "E", "kinetic_energy_and_motion": "Tm 91%"}, {"frequency_cm-1": 61, "symmetry": "T2", "kinetic_energy_and_motion": "Tm 71%, Rh 20%"}, {"frequency_cm-1": 71, "symmetry": "E", "kinetic_energy_and_motion": "Tm 87%"}, {"frequency_cm-1": 78, "symmetry": "T2", "kinetic_energy_and_motion": "Tm 92%"}, {"frequency_cm-1": 81, "symmetry": "T2", "kinetic_energy_and_motion": "Tm 69%, Rh 18%"}, {"frequency_cm-1": 83, "symmetry": "A1", "kinetic_energy_and_motion": "Tm 87%"}, {"frequency_cm-1": 89, "symmetry": "T2", "kinetic_energy_and_motion": "Tm 75%, In 23%"}, {"frequency_cm-1": 95, "symmetry": "T2", "kinetic_energy_and_motion": "Tm 91%"}, {"frequency_cm-1": 102, "symmetry": "A1", "kinetic_energy_and_motion": "Tm 99%"}, {"frequency_cm-1": 103, "symmetry": "T2", "kinetic_energy_and_motion": "Tm 88%"}, {"frequency_cm-1": 103, "symmetry": "E", "kinetic_energy_and_motion": "In 57%, Rh 26%, Tm 18%"}, {"frequency_cm-1": 109, "symmetry": "E", "kinetic_energy_and_motion": "Tm 73%, Rh 16%"}, {"frequency_cm-1": 110, "symmetry": "A1", "kinetic_energy_and_motion": "Tm 98%"}, {"frequency_cm-1": 117, "symmetry": "T2", "kinetic_energy_and_motion": "In 64%, Tm 33%"}, {"frequency_cm-1": 118, "symmetry": "E", "kinetic_energy_and_motion": "Rh 46%, Tm 31%, In 23%"}, {"frequency_cm-1": 128, "symmetry": "T2", "kinetic_energy_and_motion": "In 45%, Tm 45%"}, {"frequency_cm-1": 130, "symmetry": "T2", "kinetic_energy_and_motion": "Tm 57%, Rh 40%"}, {"frequency_cm-1": 134, "symmetry": "T2", "kinetic_energy_and_motion": "Tm 72%, Rh 20%"}, {"frequency_cm-1": 146, "symmetry": "A1", "kinetic_energy_and_motion": "In 98%"}, {"frequency_cm-1": 149, "symmetry": "T2", "kinetic_energy_and_motion": "Rh 67%, Tm 32%"}, {"frequency_cm-1": 150, "symmetry": "A1", "kinetic_energy_and_motion": "Rh 86%"}], "optical_modes_by_where_symmetry_allows_them": {"Raman": "5A1 + 5E", "Raman and infrared": "11T2", "neither Raman nor infrared": "7T1"}}, "structure": {"cell": {"a": 13.387}, "sites": [["Tm", "16e", 0.0992, 0.0992, 0.0992], ["Tm", "24f", 0.3114, 0, 0], ["Tm", "24g", 0.5606, 0.25, 0.25], ["Rh", "16e", 0.8922, 0.8922, 0.8922], ["In", "16e", 0.3332, 0.3332, 0.3332]], "relaxed_in": "r²SCAN", "starting_structure": "a calculated one from the Materials Project"}, "ground_state": {"method": "r²SCAN", "program": "our DFT code", "energy_above_hull_meV_per_atom": 0, "magnetic_order_without_4f_moments": "none"}, "notes_on_the_results": {"notes": ["In r²SCAN the crystal has no gap, so any laser would be in resonance.", "A separate calculation of its harmonic spectrum, by frozen waves, found no imaginary mode at its own wavevectors."]}, "run_times": {"this_property": ["Our DFT code, r²SCAN DFPT Γ-point phonons with their ground state (24 atoms, 6×6×6 k-mesh): 2.4 h on 16 vCPUs (Intel Xeon)."]}}